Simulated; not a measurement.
{"formula": "Li4RuTcO6", "space_group": "C2", "property": "effective masses", "method": {"name": "r²SCAN without spin–orbit coupling or phonons, as the bare bands' conductivity masses, averaged over each edge's carriers at 300 K", "program": "The DFT code and BoltzTraP2 26.3.1"}, "notes": ["A carrier's mass is the harmonic mean over directions.", "The distance to the next band is the least at one k-point, among the states within 0.1 eV of the edge.", "The masses are averaged over magnetic domains.", "The moments are held in their order, which a real crystal may have lost at 300 K. Another order, even of nearly the same energy, can halve or double a heavy mass.", "The remaining notes are on the crystal's structure and ground state.", "r²SCAN can choose the wrong magnetic order, or give one to a crystal that really has none."], "caution": "Some of these results are doubtful; see the notes after them.", "values": {"electron_mass_mₑ": 17, "electron_masses_by_direction_mₑ": {"at 13° from a": 11, "along b": 21, "at 13° from the normal to the ab plane": 29}, "electron_density_of_states_mass_mₑ": 15, "effective_density_of_conduction_states_at_300_K_per_cm3": 1.4e+21, "distance_to_the_next_conduction_band_of_its_spin_eV": 0.39, "hole_mass_mₑ": 29, "hole_masses_by_direction_mₑ": {"along b": 22, "at 12° from the normal to the ab plane": 29, "at 12° from a": 43}, "hole_density_of_states_mass_mₑ": 22, "effective_density_of_valence_states_at_300_K_per_cm3": 2.5e+21, "distance_to_the_next_valence_band_of_its_spin_eV": 0.2}, "structure": {"cell": {"a": 5.156, "b": 8.41, "c": 5.201, "beta": 110.01}, "sites": [["Li", "2a", 0, 0, 0], ["Li", "2a", 0, 0.3312, 0], ["Li", "2a", 0, 0.6603, 0], ["Li", "2b", 0, 0.4973, 0.5], ["Ru", "2b", 0, 0.1505, 0.5], ["Tc", "2b", 0, 0.8448, 0.5], ["O", "4c", 0.2447, 0.6699, 0.7242], ["O", "4c", 0.25, 0.4959, 0.2389], ["O", "4c", 0.251, 0.3243, 0.7248]], "relaxed_in": "r²SCAN", "starting_structure": "a calculated one from the Open Quantum Materials Database"}, "ground_state": {"method": "r²SCAN", "program": "dft", "energy_above_hull_meV_per_atom": 6, "magnetic_order": "antiferromagnetic"}, "notes_on_the_results": {"notes": ["The gap of these bands, 0.60 eV, is well under HSE06's, 2.13, but HSE06 can overstate the gaps of such compounds, so either may be the nearer.", "The real crystal may be a metal, without these band edges.", "The magnetic cell is twice as large as the crystal's primitive cell. That folds the bands, so the next band can be the same one, brought from another wavevector.", "The remaining notes are on the crystal's structure and ground state.", "In its magnetic order, a distortion strains the crystal by up to 0.3% and shifts atoms by up to 0.03 Å, which is averaged out in the structure that is given.", "Without a U, the gap in r²SCAN of a compound with moments on an open d shell can be several times too narrow.", "The ground state leaves out spin–orbit coupling, which is strong on Ru, and can change or remove the moments, and with them the order and any gap."], "on_the_method": {"known_error": "We have no test on magnets or on bands as narrow as its electrons' and holes', whose masses depend strongly on the functional, and whose real carriers often hop as small polarons."}}, "run_times": {"this_property": ["r²SCAN single point with band energies, 5 runs (24 atoms, 224 k-points, spin-polarised): from 45 s (bands at 141 k-points) to 1.9 min (bands at 180 k-points) on 16 vCPUs, summing to 6.8 min.", "BoltzTraP2, band interpolation and Boltzmann transport (24 atoms, 8 bands, 281 irreducible k-points): 6 s on 4 vCPUs (AMD EPYC).", "Together these used 1.8 vCPU-hours."]}}